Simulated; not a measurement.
{"formula": "Y2Cu2O5", "space_group": "Pna2_1", "property": "surface energy and band edges", "of": {"face": "(1 0 0)", "termination": "half a plane of O, with Cu at 0.66 Å, Y at 1.25 Å, half a plane of O at 1.59 Å and O at 2.13 Å beneath it as cut"}, "method": {"name": "r²SCAN on a slab, with HSE06 for the band edges that are marked so", "program": "dft", "known_error": "Magnets with a gap are untested, and on ten faces of other crystals ionisation energies were on average 0.8 eV too low in r²SCAN and 0.4 eV off in HSE06, and up to 1.7 and 1.1 too low."}, "notes": ["The slab was started in the crystal's magnetic order, and no other was tried at the face.", "The band edges are the crystal's own, and leave out the face's states in the gap.", "The moments are sizes, for each element's outermost atoms, however deep those lie. Each is within a sphere whose radius is about 0.4 of its atom's shortest bond, so a change in that bond at the face changes the value by that alone.", "The cut isn't flat, but goes round some atoms.", "The cut breaks 9.2 Cu–O (1.92 Å) and 4.6 Y–O (2.22 Å) bonds per nm², for the two new faces together.", "The slab's atoms weren't shaken in DFT, so any distortion that orders the orbitals at the face may have been missed. In our tests with a U on six faces whose ions have a choice of orbitals, shaking lowered two surface energies, by 12 and 23%.", "The slab is bare and stoichiometric. A learned potential (PET-OMat) chose its cut and starting positions, from which r²SCAN relaxed it, with its middle held. A reconstruction may have been missed.", "The remaining notes are on the crystal's structure and ground state.", "r²SCAN can choose the wrong magnetic order, or give one to a crystal that really has none."], "caution": "The crystal's structure or ground state is in some doubt; see the notes after the results.", "values": {"surface_energy_J_per_m2": 1.28, "ionisation_energy_eV": 5.66, "electron_affinity_eV": 4.2, "ionisation_energy_hse06_eV": 6.61, "electron_affinity_hse06_eV": 3.0, "gap_at_face_eV": 0.9, "empty_surface_states_below_conduction_bottom_eV": 0.55, "tensile_surface_stress_averaged_over_directions_N_per_m": 0.3, "outer_atoms_move_out_from_slab_middle_A": {"O": -0.14}, "moment_within_spheres_of_topmost_atoms_μB": {"Cu": 0.54}, "their_moment_within_spheres_in_the_crystal_μB": {"Cu": 0.64}}, "structure": {"cell": {"a": 10.804, "b": 3.506, "c": 12.451}, "sites": [["Y", "4a", 0.0429, 0.2203, 0], ["Y", "4a", 0.2074, 0.2194, 0.3281], ["Cu", "4a", 0.0116, 0.34, 0.7161], ["Cu", "4a", 0.2378, 0.1556, 0.6125], ["O", "4a", 0.075, 0.7264, 0.3545], ["O", "4a", 0.0725, 0.2775, 0.5666], ["O", "4a", 0.1248, 0.3467, 0.1641], ["O", "4a", 0.1754, 0.7234, 0.9743], ["O", "4a", 0.1768, 0.2164, 0.7625]], "relaxed_in": "r²SCAN", "starting_structure": "a measured one from the Crystallography Open Database", "slab": {"atoms": 72, "thickness_A": 21.6, "surface_cell": {"a": 3.51, "b": 12.45, "gamma": 90.0}}}, "ground_state": {"method": "r²SCAN", "program": "dft", "energy_above_hull_meV_per_atom": 31, "magnetic_order": "antiferromagnetic"}, "notes_on_the_results": {"notes": ["The remaining notes are on the crystal's structure and ground state.", "Without a U, the gap in r²SCAN of a compound with moments on an open d shell can be several times too narrow."]}, "run_times": {"this_property": ["The learned potential PET-OMat, first guess at the structure, which DFT may not use (36 atoms): 16 s on 4 vCPUs (AMD EPYC).", "The learned potential PET-OMat, screening and relaxations of candidate slabs, 4 runs: from 83 s (at most 96 atoms, 1 face) to 4.6 min (at most 200 atoms, 8 faces) on 16 vCPUs, summing to 12 min.", "r²SCAN single point, 14 runs (spin-polarised): from 36 s (36 atoms, 36 k-points) to 7.2 min (144 atoms, 12 k-points, cell with vacuum) on 16 vCPUs (AMD EPYC), summing to 42 min.", "r²SCAN single point, 3 runs (64 k-points, spin-polarised, cell with vacuum): from 6.2 min (72 atoms) to 31 min (108 atoms) on 32 vCPUs, summing to 46 min.", "r²SCAN relaxation in a fixed cell, 6 runs (spin-polarised, cell with vacuum): from 63 s (36 atoms, 10 k-points, 5 steps) to 18 min (144 atoms, 12 k-points, 5 steps) on 16 vCPUs (AMD EPYC), summing to 37 min.", "r²SCAN relaxation in a fixed cell, 2 runs (108 atoms, 33 k-points, spin-polarised, cell with vacuum): 21 min (11 steps) and 24 min (12 steps) on 32 vCPUs.", "r²SCAN single point with band energies, 3 runs (spin-polarised): from 30 s (36 atoms, 24 k-points, bands at 1 k-point) to 12 min (144 atoms, 12 k-points, bands at 14 k-points, cell with vacuum) on 16 vCPUs (AMD EPYC), summing to 19 min.", "r²SCAN single point with band energies (108 atoms, 64 k-points, bands at 29 k-points, spin-polarised, cell with vacuum): 27 min on 32 vCPUs (AMD EPYC).", "HSE06 single point with band energies (36 atoms, 24 k-points, bands at 5 k-points, spin-polarised): 2.5 min on 32 vCPUs (AMD EPYC).", "HSE06 single point (72 atoms, 6 k-points, spin-polarised, cell with vacuum): 1.7 h on 32 vCPUs (AMD EPYC).", "HSE06 single point (36 atoms, 10 k-points, spin-polarised, cell with vacuum): 66 min on 16 vCPUs (AMD EPYC).", "HSE06 single point, unfinished (72 atoms, 12 k-points, spin-polarised, cell with vacuum): 7.5 h on 32 vCPUs (AMD EPYC).", "Together these used 408 vCPU-hours.", "These runs were for 3 cuts of its faces together."]}}